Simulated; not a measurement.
{"formula": "Ba3Mg8Zn3", "space_group": "Immm", "property": "electric field gradients and quadrupole couplings", "method": {"name": "r²SCAN", "program": "dft", "known_error": "In our tests on 74 crystals, 83 quadrupole couplings of various elements lay typically 10% from the measured ones, and within 25% four times in five, though small ones can be far off."}, "notes": ["The gradients are for atoms at rest. Vzz is the tensor's principal value of largest size. A coupling is the size of eQVzz/h, for the isotope's tabulated quadrupole moment Q (Stone, IAEA, INDC(NDS)-0833, 2021). A site's number counts its element's sites in the structure's order."], "caution": "Some of these results are doubtful; see the notes after them.", "structure": {"cell": {"a": 4.968, "b": 11.386, "c": 14.413}, "sites": [["Ba", "2a", 0, 0, 0], ["Ba", "4i", 0, 0, 0.3257], ["Mg", "8l", 0, 0.2915, 0.1023], ["Mg", "8l", 0, 0.34, 0.3194], ["Zn", "2d", 0.5, 0, 0.5], ["Zn", "4h", 0, 0.2446, 0.5]], "relaxed_in": "r²SCAN", "starting_structure": "a calculated one from the Alexandria database"}, "values": {"sites": {"Ba1": {"Vzz_1e21_V_per_m2": -7.76, "asymmetry": 0.57, "isotope": "137Ba", "quadrupole_coupling_size_MHz": 44.3, "highest_NQR_line_MHz": 23.3}, "Ba2": {"Vzz_1e21_V_per_m2": -7.46, "asymmetry": 0.48, "isotope": "137Ba", "quadrupole_coupling_size_MHz": 42.6, "highest_NQR_line_MHz": 22.1}, "Mg1": {"Vzz_1e21_V_per_m2": 0.66, "asymmetry": 0.26, "isotope": "25Mg", "quadrupole_coupling_size_MHz": 3.2, "highest_NQR_line_MHz": 0.948}, "Mg2": {"Vzz_1e21_V_per_m2": -1.05, "asymmetry": 0.26, "isotope": "25Mg", "quadrupole_coupling_size_MHz": 5.03, "highest_NQR_line_MHz": 1.49}, "Zn1": {"Vzz_1e21_V_per_m2": 6.33, "asymmetry": 0.39, "Vzz_axis": "along a", "isotope": "67Zn", "quadrupole_coupling_size_MHz": 18.7, "highest_NQR_line_MHz": 5.45}, "Zn2": {"Vzz_1e21_V_per_m2": 5.76, "asymmetry": 0.02, "Vzz_axis": "along b", "isotope": "67Zn", "quadrupole_coupling_size_MHz": 17.0, "highest_NQR_line_MHz": 5.1}}}, "ground_state": {"method": "r²SCAN", "program": "dft", "energy_above_hull_meV_per_atom": 76, "magnetic_order": "none"}, "notes_on_the_results": {"notes": ["At Ba1, Ba2, Mg1 and Mg2, a coarser mesh of k-points may change the gradient by up to a quarter, or by 0.04 × 10²¹ V/m² where it is small."]}, "run_times": {"this_property": ["r²SCAN single point with electric field gradients, 2 runs (14 atoms): 24 s (288 k-points) and 29 s (432 k-points) on 16 vCPUs (Intel Xeon)."]}}